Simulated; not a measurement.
{"formula": "Ni12AlSn3", "space_group": "P4/mmm", "property": "plasma frequency and Fermi velocity", "method": {"name": "r²SCAN", "program": "The DFT code and BoltzTraP2 26.3.1", "known_error": "In our tests on 28 metals, its plasma frequencies missed the measured ones by 13% in the median and were mostly too high, most of all in the magnets Fe and FeSn, at 1.7 and 2.6 times the measured."}, "notes": ["BoltzTraP2 interpolated the bands from 693 irreducible k-points. The sums over the Fermi surface are at 300 K, without spin–orbit coupling. The plasma frequency is Drude's, unscreened. All electrons are taken to have one mean free path λ, which isn't calculated. Correlations that make electrons heavier are left out.", "These are the figures of the magnetic order that is given, and can change much with that order."], "caution": "The crystal's structure or ground state is in some doubt; see the notes after the results.", "values": {"plasma_frequency_eV": 1.93, "rms_fermi_velocity_1e5_m_per_s": 1.86, "resistivity_times_mean_free_path_1e-16_ohm_m2": 29.3, "lowest_plasma_frequency_eV": 1.52, "highest_plasma_frequency_eV": 2.11, "resistivity_times_mean_free_path_along_best_axis_1e-16_ohm_m2": 24.2, "resistivity_times_mean_free_path_along_worst_axis_1e-16_ohm_m2": 50.8, "spin_polarisation_of_current_percent": 25}, "structure": {"cell": {"a": 3.659, "c": 14.531}, "sites": [["Ni", "1a", 0, 0, 0], ["Ni", "1b", 0, 0, 0.5], ["Ni", "2g", 0, 0, 0.2447], ["Ni", "4i", 0, 0.5, 0.115], ["Ni", "4i", 0, 0.5, 0.372], ["Al", "1c", 0.5, 0.5, 0], ["Sn", "1d", 0.5, 0.5, 0.5], ["Sn", "2h", 0.5, 0.5, 0.2438]], "relaxed_in": "r²SCAN", "starting_structure": "a calculated one from the Alexandria database"}, "ground_state": {"method": "r²SCAN", "program": "dft", "energy_above_hull_meV_per_atom": 10, "magnetic_order": "ferromagnetic", "kind_of_order_is_decided_in_this_method": false}, "notes_on_the_results": {"notes": ["The plasma frequency is 2.11 eV in the ab plane and 1.52 along c, with a root mean square of 1.93.", "The resistivity times λ is 24.2 × 10⁻¹⁶ Ω m² in the ab plane and 50.8 along c, with a harmonic mean of 29.3.", "The mean plasma frequency is 1.53 eV for the majority spin and 1.19 eV for the minority spin, which add in squares. In these sums the two spins have 0.12 and 0.38 states per eV and atom, with root-mean-square velocities of 2.95 and 1.32 × 10⁵ m/s. With one relaxation time, the current's spin polarisation is 25%, in favour of the majority spin.", "The remaining notes are on the crystal's structure and ground state.", "The magnetic order is undecided, since the lowest states are too close to rank with confidence. DFT often gives a metal weak moments that the real one lacks, so this one's may not be real."]}, "run_times": {"this_property": ["r²SCAN single point with band energies, 12 runs (16 atoms, 1,296 k-points, spin-polarised): from 50 s (bands at 56 k-points) to 88 s (bands at 160 k-points) on 16 vCPUs, summing to 14 min.", "BoltzTraP2, band interpolation and Boltzmann transport, 4 runs (16 atoms, 31 bands): from 7 s (56 irreducible k-points) to 10 s (693 irreducible k-points) on 4 vCPUs (AMD EPYC), summing to 31 s.", "Together these used 3.7 vCPU-hours."]}}